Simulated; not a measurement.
{"formula": "CaMgNiH4", "space_group": "P2_13", "property": "electronic permittivity and Born charges", "method": {"name": "HSE06 perturbation theory, with the ions held, on the structure from r²SCAN", "program": "dft", "known_error": "In our tests of HSE06 on 19 crystals without moments, the electronic permittivity was typically 2% from the measured one, and at worst 35% too low."}, "notes": ["The indices and the reflectance, at normal incidence, hold well below the gap and above the vibrations, and the polarisability is by Clausius and Mossotti's relation.", "Tensors have x along a and y in the plane of a and b, and a Born tensor is that of the atom at its site's listed position, with a row for each direction of the field. An element's sites are numbered in the structure's order.", "The structure's stability wasn't tested in HSE06.", "The remaining notes are on the crystal's structure and ground state.", "The gap in r²SCAN is typically 20 to 30% too narrow, by our tests."], "values": {"electronic_permittivity": 6.08, "refractive_index": 2.46, "principal_refractive_indices": [2.465, 2.465, 2.465], "birefringence": 0.0, "reflectance_below_the_gap": 0.179, "electronic_polarisability_Å3_per_formula_unit": 11.3, "electronic_permittivity_tensor": [[6.08, 0, 0], [0, 6.08, 0], [0, 0, 6.08]], "born_charges_e": [{"site": "Ca", "mean": 2.33, "tensor": [[2.33, -0.04, -0.07], [-0.07, 2.33, -0.04], [-0.04, -0.07, 2.33]]}, {"site": "Mg", "mean": 1.84, "tensor": [[1.84, -0.3, -0.12], [-0.12, 1.84, -0.3], [-0.3, -0.12, 1.84]]}, {"site": "Ni", "mean": -1.77, "tensor": [[-1.77, 0.03, 0.1], [0.1, -1.77, 0.03], [0.03, 0.1, -1.77]]}, {"site": "H1", "mean": -0.7, "tensor": [[-0.7, -0.22, -0.19], [-0.19, -0.7, -0.22], [-0.22, -0.19, -0.7]]}, {"site": "H2", "mean": -0.56, "tensor": [[-0.45, 0.02, 0.17], [0.03, -0.52, -0.01], [0.21, 0.01, -0.72]]}]}, "structure": {"cell": {"a": 6.697}, "sites": [["Ca", "4a", 0.3212, 0.3212, 0.3212], ["Mg", "4a", 0.6643, 0.6643, 0.6643], ["Ni", "4a", 0.0461, 0.0461, 0.0461], ["H", "4a", 0.9103, 0.9103, 0.9103], ["H", "12b", 0.0483, 0.561, 0.2407]], "relaxed_in": "r²SCAN", "starting_structure": "a calculated one from the Materials Project"}, "ground_state": {"method": "r²SCAN", "program": "dft", "energy_above_hull_meV_per_atom": 0, "magnetic_order": "none"}, "run_times": {"this_property": ["HSE06 single point (28 atoms, 3×3×3 k-mesh): 22 s on 16 vCPUs (Intel Xeon).", "HSE06 DFPT permittivity and Born charges with their ground state (28 atoms, 3×3×3 k-mesh, further k-points of its own for the field's response): 54 s on 32 vCPUs (AMD EPYC).", "Together these used 35 vCPU-minutes."]}}